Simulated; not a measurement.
{"material": "amorphous Zr₀.₉Zn₀.₁O₁.₃₈N₀.₃₅ on Si", "family": "amorphous insulators on silicon, germanium and other cubic channels", "design": {"channel": "Si", "host": "Zr", "guest": "Zn", "share": 0.1, "nitrogen": 0.2}, "what": "one cell of amorphous Zr₀.₉Zn₀.₁O₁.₃₈N₀.₃₅", "formula": "Zn4Zr36N14O55", "method": "Quenched from the melt with the learned potential PET-MAD, which also gave the vibrations, and relaxed with its cell in r²SCAN (our DFT code). The gap with vibrations is from one snapshot, so its difference from the gap at rest is noisy. A gap is at Γ. It passes over one filled level for every 20 anions, and up to as many empty ones that are spread over fewer than ten atoms. The optical permittivity is from r²SCAN in VASP.", "check_against_measurements": {"summary": "This method failed its check, against internal photoemission from one group on 12 channels and photoemission from seven groups on silicon. Between channels, a change in the insulator's conduction edge over the channel's valence edge was 0.68 eV off (root mean square), where 0.5 was allowed and predicting no change gives 0.70. A change of insulator was 0.69 eV off for electrons, against 0.64, and 0.87 for holes, against 0.92. Without silica, both were about twice as far off as predicting no change. Against internal photoemission, the conduction edges of insulators other than silica lay 0.5 eV too low on silicon, on average, and 0.5 eV too high on germanium. Barriers for holes were 0.7 eV too high on average, and Al₂O₃'s and HfO₂'s on silicon 0.9 to 2.3 eV too high. Nine of the alloy channels weren't compared, SiGe among them. The channel's gap, which the barrier for electrons subtracts, is unchecked, as are the density, the permittivity and the bonds.", "properties": {}}, "caveats": ["By our own rule, a cell is partly crystallised if its cations' strongest Bragg peak is over half a perfect crystal's. Glassy ones have 0.15 to 0.4 of it, and some lie between.", "The hybrid's gaps of these glasses can miss those of real films by about 2 eV either way. Silica's is 9.9 eV against a measured 8.9 (Afanas'ev and Stesmans, 2000)."], "quench_ps": 14.1, "partly_crystallised": false, "density_g_cm3": 5.536, "optical_permittivity_zz": 5.311, "gap_ev": {"r2scan": 3.284, "hse06": 4.198, "dielectric_dependent_pbe0": 4.435, "dielectric_dependent_pbe0_with_vibrations": 4.225}, "cations": {"Zn": {"anions_around": 3.75, "median_bond_angstrom": 1.989}, "Zr": {"anions_around": 6.25, "median_bond_angstrom": 2.147}}, "largest_force_left_ev_angstrom": 0.041, "structure_from_learned_potential": {"lattice_angstrom": [[11.179, 0.0, 0.0], [0.0, 11.179, 0.0], [0.0, 0.0, 11.179]], "sites_fractional": [["Zr", 0.1903, 0.8916, 0.4695], ["O", 0.5946, 0.0976, 0.3526], ["Zr", 0.4652, 0.2285, 0.3606], ["O", 0.9202, 0.3419, 0.1173], ["O", 0.6163, 0.6581, 0.3281], ["O", 0.0609, 0.8263, 0.3299], ["O", 0.9674, 0.9671, 0.0109], ["O", 0.9194, 0.264, 0.6881], ["O", 0.8623, 0.9072, 0.2316], ["Zr", 0.0978, 0.201, 0.7697], ["O", 0.1972, 0.3293, 0.6509], ["O", 0.7215, 0.2763, 0.5568], ["O", 0.6488, 0.4874, 0.1162], ["O", 0.6202, 0.5857, 0.9035], ["Zr", 0.2776, 0.4742, 0.2], ["Zr", 0.2914, 0.4705, 0.7951], ["O", 0.4027, 0.4075, 0.0784], ["O", 0.8296, 0.3743, 0.3394], ["Zr", 0.0425, 0.8976, 0.7321], ["Zr", 0.8134, 0.3234, 0.8337], ["Zr", 0.5935, 0.8701, 0.7208], ["O", 0.5824, 0.3366, 0.2977], ["O", 0.3087, 0.0601, 0.9862], ["O", 0.6948, 0.8806, 0.3962], ["O", 0.5246, 0.8012, 0.5484], ["O", 0.2218, 0.9712, 0.2127], ["O", 0.2901, 0.6575, 0.1642], ["Zr", 0.2171, 0.6947, 0.9729], ["O", 0.1442, 0.5421, 0.8866], ["Zr", 0.31, 0.9533, 0.8331], ["O", 0.2818, 0.2843, 0.3986], ["O", 0.3206, 0.1293, 0.7229], ["N", 0.0235, 0.1101, 0.2024], ["O", 0.4729, 0.4052, 0.7677], ["Zr", 0.8605, 0.3824, 0.5247], ["Zr", 0.5373, 0.4249, 0.9561], ["Zr", 0.7925, 0.6228, 0.8415], ["O", 0.8454, 0.7143, 0.4854], ["O", 0.5379, 0.7108, 0.1208], ["O", 0.2784, 0.887, 0.6296], ["O", 0.6984, 0.7169, 0.6865], ["Zr", 0.8358, 0.8851, 0.9143], ["O", 0.1843, 0.8081, 0.8353], ["Zr", 0.3663, 0.7081, 0.5985], ["Zr", 0.6278, 0.1283, 0.9916], ["N", 0.0393, 0.8425, 0.5602], ["N", 0.9231, 0.7558, 0.7934], ["O", 0.1344, 0.0346, 0.828], ["N", 0.3754, 0.5863, 0.9136], ["Zr", 0.3287, 0.2366, 0.0281], ["Zn", 0.9548, 0.6893, 0.622], ["N", 0.5789, 0.988, 0.1002], ["Zr", 0.0633, 0.4045, 0.9882], ["Zr", 0.9896, 0.4285, 0.2629], ["Zr", 0.0485, 0.9263, 0.1707], ["N", 0.2968, 0.7374, 0.4301], ["O", 0.9022, 0.4772, 0.8987], ["Zr", 0.671, 0.6783, 0.5048], ["Zr", 0.5342, 0.9622, 0.4577], ["O", 0.8788, 0.9879, 0.7439], ["Zr", 0.8911, 0.8764, 0.418], ["N", 0.8674, 0.0489, 0.4758], ["O", 0.6577, 0.8348, 0.886], ["Zr", 0.7259, 0.339, 0.195], ["Zr", 0.3962, 0.9739, 0.1397], ["N", 0.1756, 0.3178, 0.1417], ["N", 0.6139, 0.0258, 0.6197], ["O", 0.3958, 0.5166, 0.3191], ["Zr", 0.7121, 0.6416, 0.1639], ["Zr", 0.5017, 0.7218, 0.9426], ["O", 0.3886, 0.0701, 0.468], ["O", 0.2591, 0.5631, 0.6422], ["Zn", 0.9565, 0.6601, 0.0892], ["O", 0.7833, 0.0652, 0.9383], ["O", 0.5062, 0.5744, 0.5705], ["O", 0.0983, 0.1118, 0.6177], ["Zr", 0.4404, 0.6914, 0.286], ["Zr", 0.5874, 0.4181, 0.6142], ["Zr", 0.193, 0.1618, 0.259], ["Zn", 0.9991, 0.1522, 0.4543], ["Zr", 0.2617, 0.1731, 0.5504], ["Zr", 0.5012, 0.1704, 0.7384], ["O", 0.9789, 0.2436, 0.9141], ["O", 0.0823, 0.5311, 0.116], ["N", 0.483, 0.238, 0.926], ["O", 0.7242, 0.5059, 0.5165], ["Zr", 0.9125, 0.1463, 0.067], ["O", 0.4969, 0.0084, 0.828], ["N", 0.8095, 0.7131, 0.0157], ["Zr", 0.1418, 0.4491, 0.5167], ["N", 0.7469, 0.1589, 0.1556], ["N", 0.0304, 0.3262, 0.4371], ["O", 0.6792, 0.2059, 0.7777], ["O", 0.4517, 0.8808, 0.2957], ["Zn", 0.1711, 0.6928, 0.3057], ["O", 0.4754, 0.2725, 0.5651], ["O", 0.7001, 0.3171, 0.986], ["O", 0.1406, 0.5221, 0.3427], ["O", 0.3561, 0.8366, 0.9943], ["Zr", 0.6982, 0.0001, 0.2371], ["O", 0.8758, 0.5778, 0.2324], ["O", 0.1623, 0.0718, 0.4196], ["Zr", 0.7843, 0.1065, 0.6261], ["O", 0.2083, 0.3164, 0.8886], ["O", 0.0915, 0.7684, 0.0816], ["O", 0.992, 0.5193, 0.5838], ["O", 0.4376, 0.7881, 0.7692], ["O", 0.7296, 0.4522, 0.7418], ["N", 0.3792, 0.1586, 0.1984]]}, "structure_after_r2scan": {"lattice_angstrom": [[11.234, 0.311, -0.291], [0.311, 11.086, -0.479], [-0.291, -0.479, 11.167]], "sites_fractional": [["Zr", 0.1626, 0.9058, 0.5015], ["O", 0.604, 0.0896, 0.3627], ["Zr", 0.4751, 0.2272, 0.3661], ["O", 0.9179, 0.3504, 0.125], ["O", 0.5907, 0.6514, 0.3406], ["O", 0.0566, 0.8352, 0.3314], ["O", 0.9898, 0.9751, 0.9953], ["O", 0.9269, 0.283, 0.6773], ["O", 0.8672, 0.908, 0.171], ["Zr", 0.0807, 0.1889, 0.7494], ["O", 0.1948, 0.3206, 0.6489], ["O", 0.7335, 0.2641, 0.5253], ["O", 0.6449, 0.5025, 0.1262], ["O", 0.6151, 0.5727, 0.8975], ["Zr", 0.2615, 0.475, 0.2023], ["Zr", 0.2847, 0.4656, 0.7938], ["O", 0.3827, 0.4186, 0.0751], ["O", 0.8178, 0.4126, 0.3367], ["Zr", 0.019, 0.9031, 0.7684], ["Zr", 0.8113, 0.3241, 0.8338], ["Zr", 0.6096, 0.872, 0.7244], ["O", 0.5761, 0.3278, 0.288], ["O", 0.3528, 0.0598, 0.9747], ["O", 0.7079, 0.848, 0.3274], ["O", 0.5173, 0.8013, 0.5521], ["O", 0.2254, 0.9831, 0.171], ["O", 0.2764, 0.657, 0.1638], ["Zr", 0.2209, 0.6995, 0.9758], ["O", 0.1482, 0.5377, 0.9026], ["Zr", 0.3037, 0.9426, 0.8312], ["O", 0.2805, 0.2799, 0.4058], ["O", 0.3423, 0.1156, 0.7181], ["N", 0.0196, 0.1171, 0.2101], ["O", 0.4665, 0.3914, 0.7743], ["Zr", 0.8632, 0.3842, 0.5288], ["Zr", 0.5284, 0.4356, 0.9698], ["Zr", 0.7789, 0.6244, 0.8488], ["O", 0.8171, 0.7133, 0.5025], ["O", 0.5297, 0.7178, 0.1225], ["O", 0.2699, 0.8772, 0.6467], ["O", 0.6935, 0.7011, 0.6952], ["Zr", 0.8324, 0.8692, 0.977], ["O", 0.1772, 0.8083, 0.8405], ["Zr", 0.3624, 0.7061, 0.6031], ["Zr", 0.6273, 0.1146, 0.9957], ["N", 0.016, 0.8405, 0.5796], ["N", 0.9013, 0.7749, 0.8162], ["O", 0.143, 0.0391, 0.8314], ["N", 0.3773, 0.59, 0.9079], ["Zr", 0.3282, 0.2383, 0.0269], ["Zn", 0.9371, 0.6956, 0.638], ["N", 0.5951, 0.9842, 0.1066], ["Zr", 0.0601, 0.4013, 0.9879], ["Zr", 0.9746, 0.4523, 0.2724], ["Zr", 0.0592, 0.9296, 0.1658], ["N", 0.2907, 0.7505, 0.4378], ["O", 0.9028, 0.4785, 0.9053], ["Zr", 0.6516, 0.6543, 0.5161], ["Zr", 0.5497, 0.9447, 0.445], ["O", 0.9268, 0.0604, 0.7238], ["Zr", 0.8884, 0.8388, 0.4104], ["N", 0.8661, 0.0296, 0.428], ["O", 0.6629, 0.8169, 0.8938], ["Zr", 0.7182, 0.3504, 0.1951], ["Zr", 0.4116, 0.9734, 0.1386], ["N", 0.177, 0.3092, 0.1334], ["N", 0.6683, 0.9803, 0.5979], ["O", 0.3828, 0.5212, 0.3231], ["Zr", 0.701, 0.6733, 0.1914], ["Zr", 0.5069, 0.7247, 0.9397], ["O", 0.416, 0.0626, 0.4791], ["O", 0.2554, 0.5592, 0.6432], ["Zn", 0.9508, 0.659, 0.1065], ["O", 0.7849, 0.0501, 0.9351], ["O", 0.5011, 0.5674, 0.5915], ["O", 0.1287, 0.0851, 0.6041], ["Zr", 0.4193, 0.6937, 0.287], ["Zr", 0.5936, 0.404, 0.6227], ["Zr", 0.1998, 0.166, 0.2573], ["Zn", 0.9707, 0.15, 0.3798], ["Zr", 0.276, 0.1632, 0.5468], ["Zr", 0.4989, 0.1917, 0.7557], ["O", 0.9732, 0.2424, 0.912], ["O", 0.0724, 0.5278, 0.1329], ["N", 0.4918, 0.2482, 0.941], ["O", 0.7031, 0.4847, 0.5139], ["Zr", 0.9142, 0.1517, 0.0599], ["O", 0.5566, 0.0319, 0.8263], ["N", 0.7951, 0.6961, 0.0355], ["Zr", 0.1383, 0.4389, 0.5199], ["N", 0.7553, 0.1664, 0.1522], ["N", 0.0185, 0.3233, 0.4261], ["O", 0.6763, 0.2312, 0.7353], ["O", 0.4421, 0.8804, 0.2926], ["Zn", 0.1612, 0.6899, 0.333], ["O", 0.4772, 0.2748, 0.5624], ["O", 0.7079, 0.3176, 0.9791], ["O", 0.1364, 0.5222, 0.3575], ["O", 0.3554, 0.8361, 0.9937], ["Zr", 0.7269, 0.0166, 0.2437], ["O", 0.8838, 0.6293, 0.269], ["O", 0.187, 0.0581, 0.4029], ["Zr", 0.7947, 0.1036, 0.5944], ["O", 0.201, 0.3056, 0.8833], ["O", 0.0745, 0.7628, 0.0695], ["O", 0.9882, 0.523, 0.5863], ["O", 0.4461, 0.8037, 0.7747], ["O", 0.7457, 0.4568, 0.7323], ["N", 0.3822, 0.1603, 0.202]]}, "run_times": ["r²SCAN and HSE06 on the channel's crystal in our DFT code (8 atoms): 26 s on 16 vCPUs (Intel Xeon).", "melt, quench and vibrations of the glass with PET-MAD, 6 runs (109 atoms): 1,376 to 2,894 s each on 4 vCPUs (AMD EPYC, Intel Xeon).", "r²SCAN relaxation of the glass in our DFT code, 6 runs (109 atoms): 301 to 935 s each on 16 vCPUs (Intel Xeon).", "levels of the glass in our DFT code, once with HSE06 and twice with dielectric-dependent PBE0, 6 runs (109 atoms): 356 to 609 s each on 16 vCPUs (AMD EPYC, Intel Xeon).", "melt and quench of the insulator on the channel with PET-MAD, 10 runs (217 atoms): 584 to 1,209 s each on 16 vCPUs (AMD EPYC, Intel Xeon).", "r²SCAN relaxation of the stack in our DFT code, 10 runs (217 atoms): 123 to 539 s each on 16 vCPUs (Intel Xeon)."]}